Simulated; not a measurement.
{"formula": "Ti2AlC", "space_group": "P6_3/mmc", "property": "relaxed structure and ground state", "method": {"name": "r²SCAN+D3", "program": "dft", "in_general": "The crystal is relaxed with density functional theory in a plane-wave PAW code, using r²SCAN+D3, with spin. That is r²SCAN, a meta-GGA functional, with the D3(BJ) correction for dispersion forces. DFT starts from a learned potential's guess (PET-MAD or PET-OMat) where that lies near the starting structure, and from the starting structure too where the guess goes far. A few collinear magnetic orders are tried wherever a moment survives, and the relaxation keeps the starting symmetry unless such an order lowers it. All this is at 0 K, for perfectly ordered crystals, without zero-point energy, spin–orbit coupling or a Hubbard U. D3 adds an attraction between pairs of atoms, whose strength goes by their elements and their numbers of neighbours. It is used with Becke–Johnson damping and without its three-body term. D4 has one, but its pair terms differ too, since they depend on charges and have other fitted numbers. In the binding between layers, chains or molecules, that difference outweighed the triples in about half of 38 crystals that we compared. For some elements the pairs' strength can change abruptly with the number of neighbours, which put steps of up to 75 meV per atom in the energies of their measured crystals as we scaled the cells. Such steps turned up with Cr, Mn, Fe, Co, Ni, Ge, Mo, Tc, Ru, Pd, In, Sn, W, Re, Tl and Pb, though seldom with some of them."}, "values": {"volume_Å3_per_atom": 13.63, "density_g_per_cm3": 4.1, "formation_energy_eV_per_atom": -0.792, "band_gap_eV": 0.0, "magnetic_order": "none"}, "structure": {"cell": {"a": 3.039, "c": 13.636}, "sites": [["Ti", "4f", "1/3", "2/3", 0.584], ["Al", "2c", "1/3", "2/3", 0.25], ["C", "2a", 0, 0, 0]], "relaxed_in": "r²SCAN+D3", "starting_structure": "a calculated one from the Materials Project", "before_relaxation": {"space_group": "P6_3/mmc", "cell": {"a": 3.057, "c": 13.686}, "sites": [["Ti", "4f", "1/3", "2/3", 0.584], ["Al", "2c", "1/3", "2/3", 0.25], ["C", "2a", 0, 0, 0]]}}, "notes_on_the_results": {"notes": ["Relaxed Ti₂AlC: space group P6_3/mmc, 8 atoms in the primitive cell, 13.63 Å³ per atom, 4.10 g/cm³", "Neighbours: Ti has 3 C at 2.10 Å, 3 Al at 2.86 Å and 9 Ti (3 at 2.88 and 6 at 3.04 Å). Al has 6 Ti at 2.86 Å and 6 Al at 3.04 Å [anticuboctahedron]. C has 6 Ti at 2.10 Å [CTi₆ octahedron].", "Formation energy: −0.792 eV per atom, from ω-Ti (space group P6/mmm; r²SCAN+D3 puts this form 22 meV per atom lower than hcp Ti), fcc Al (space group Fm-3m) and graphite (space group P6_3/mmc).", "Magnetism: no moments. No lower state came from starting with parallel spins.", "Band gap (r²SCAN+D3): none, so it is a metal. The density of states at the Fermi level, averaged over about 0.1 eV, is 0.31 per eV per atom."]}, "run_times": {"this_calculation": ["r²SCAN+D3 single point, 5 runs (8 atoms): from 2 s (432 k-points, light settings) to 14 s (128 k-points, spin-polarised) on 4 vCPUs, summing to 45 s.", "r²SCAN+D3 relaxation (8 atoms, 432 k-points, 6 steps): 33 s on 4 vCPUs (Intel Xeon).", "r²SCAN+D3 single point with band energies (8 atoms, 507 k-points, bands at 174 k-points): 14 s on 4 vCPUs (Intel Xeon).", "s-dftd3, D3 dispersion energies at several volumes (8 atoms): 1 s on 4 vCPUs (AMD EPYC).", "Together these used 6.2 vCPU-minutes."]}}